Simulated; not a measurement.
{"formula": "Ba2Pt4AgSb3", "space_group": "P-4m2", "property": "optical response and colour of a metal", "method": {"name": "r²SCAN", "program": "dft", "known_error": "In our tests on 21 metals, its reflectance near 633 nm missed the measured one by 4 percentage points in the median, but by 19 to 28 in copper, TiN and AuAl₂, and in an earlier test by 38 in VN."}, "notes": ["The spectrum is that of independent particles, without local fields or spin–orbit coupling. The free electrons' damping isn't calculated, but taken as 0.1 eV. The transitions between bands are smeared by 0.1 eV, and their lifetimes, which would smooth peaks and dips, are left out.", "A reflectance is a flat surface's at normal incidence, and the colour is that of its mirror reflection in daylight. They and ε are means over polarisations. The film is free-standing and has that mean ε, and the sunlight is AM1.5G. The sphere is far smaller than the wavelength, and a value for a range is a mean over photon energy. The dip is the lowest clear local minimum from 390 to 750 nm, and its place is only rough.", "The lowest plasmon is taken as the first energy at which ε₁ rises through zero with an ε₂ under 2, or under 5 if that zero is sharp. The strongest peak of energy loss can lie far higher. Over 8 eV ε₁ often grazes zero, so the plasmon can be many eV wide, and another zero could have counted. Its energy hasn't been tested against measurement."], "structure": {"cell": {"a": 4.741, "c": 10.586}, "sites": [["Ba", "2g", 0, 0.5, 0.2527], ["Pt", "1a", 0, 0, 0], ["Pt", "1b", 0.5, 0.5, 0], ["Pt", "2g", 0, 0.5, 0.6262], ["Ag", "1c", 0.5, 0.5, 0.5], ["Sb", "1d", 0, 0, 0.5], ["Sb", "2g", 0, 0.5, 0.8762]], "relaxed_in": "r²SCAN", "starting_structure": "a calculated one from the Alexandria database"}, "values": {"unscreened_plasma_energy_of_free_electrons_eV": 4.05, "least_unscreened_plasma_energy_over_polarisations_eV": 3.15, "polarisation_of_plasmon_and_onset": "across c", "lowest_plasmon_eV": 11.94, "interband_onset_eV": null, "reflectance_percent": {"450 nm": 42, "550 nm": 51, "633 nm": 50, "650 nm": 49}, "permittivity_at_633_nm": {"ε1": 2.3, "ε2": 15}, "dip_in_reflectance": {"wavelength_nm": 420, "reflectance_percent": 33}, "interband_ε2": {"0.5 eV": 32, "0.75 eV": 23, "1 eV": 17, "1.25 eV": 14, "1.5 eV": 14, "2 eV": 15, "3 eV": 8.2, "5 eV": 6.3}, "colour_CIELAB": {"L*": 76, "a*": -4, "b*": 9, "C*": 10}, "sunlight_absorbed_by_an_opaque_piece_percent": 48, "daylight_through_a_10_nm_film_percent": 31, "width_of_hyperbolic_range_eV": 0.0, "absorption_of_a_small_sphere_in_water_um2_per_um3": {"400 to 700 nm": 21, "700 to 1350 nm": 8.4}, "mean_interband_ε2_from_800_to_2500_nm": 19}, "ground_state": {"method": "r²SCAN", "program": "dft", "energy_above_hull_meV_per_atom": 0, "magnetic_order": "none"}, "notes_on_the_results": {"notes": ["The free electrons' plasma energy is 4.05 eV (4.4 across c and 3.1 along c). The plasmon is given for light polarised across c, where the crystal conducts best. That polarisation's ε₁ first rises through zero at 1.29 eV, but with an ε₂ of 11 that is too damped to count as a plasmon. The lowest zero that is sharp, or has little loss, is the plasmon at 11.94 eV.", "For light polarised across c, the ε₂ of the transitions between bands is already over 1 at 0.3 eV, the lowest energy that is looked at, so no onset is given. A clear window, in which it stays under 1 just above the plasmon, is looked for only where the plasmon lies under 5 eV.", "At 633 nm, by axis, ε is 6.4 + 16i across c and −5.8 + 14i along c. Depending on the polarisation, it reflects 46% across c and 58% along c, a contrast of 12 points.", "Between 0.5 and 5 eV, a small sphere of it in water absorbs with its most prominent peak at 2.82 eV, where its cross-section for each volume is 32 μm² per μm³ and ε is 0.04 + 5.3i for the polarisation that absorbs most. By 5 eV that cross-section has risen further, to 52. The sphere's plasmon needs ε₁ near −3.5 and a small ε₂.", "From 1.30 eV to 2.50 eV, ε₁ is negative for one polarisation and positive for another, and that is the widest of several such stretches. But to count as hyperbolic it has to be larger in size than ε₂ in both, and no such range is 0.05 eV wide. Within that stretch it comes nearest at 1.72 eV, where ε is 7.4 + 12i across c and −7.3 + 17i along c."]}, "run_times": {"this_property": ["r²SCAN single point with independent-particle optics (10 atoms, 256 k-points, 128-point k-mesh for the optics, 178 bands, k·p interpolation between the k-points): 2.4 min on 4 vCPUs (AMD EPYC)."]}}